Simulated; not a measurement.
{"formula": "La2Pt3Al5", "space_group": "Ibam", "property": "optical response and colour of a metal", "method": {"name": "r²SCAN", "program": "dft", "known_error": "In our tests on 21 metals, its reflectance near 633 nm missed the measured one by 4 percentage points in the median, but by 19 to 28 in copper, TiN and AuAl₂, and in an earlier test by 38 in VN."}, "notes": ["The spectrum is that of independent particles, without local fields or spin–orbit coupling. The free electrons' damping isn't calculated, but taken as 0.1 eV. The transitions between bands are smeared by 0.1 eV, and their lifetimes, which would smooth peaks and dips, are left out.", "A reflectance is a flat surface's at normal incidence, and the colour is that of its mirror reflection in daylight. They and ε are means over polarisations. The film is free-standing and has that mean ε, and the sunlight is AM1.5G. The sphere is far smaller than the wavelength, and a value for a range is a mean over photon energy.", "r²SCAN misplaces the f levels of La, so the transitions from or to them are unreliable.", "The lowest plasmon is taken as the first energy at which ε₁ rises through zero with an ε₂ under 2, or under 5 if that zero is sharp. The strongest peak of energy loss can lie far higher. Over 8 eV ε₁ often grazes zero, so the plasmon can be many eV wide, and another zero could have counted. Its energy hasn't been tested against measurement."], "structure": {"cell": {"a": 10.597, "b": 12.6, "c": 5.88}, "sites": [["La", "8j", 0.2268, 0.3643, 0], ["Pt", "4a", 0, 0, 0.25], ["Pt", "8j", 0.1107, 0.6373, 0], ["Al", "4b", 0.5, 0, 0.25], ["Al", "8g", 0, 0.2231, 0.25], ["Al", "8j", 0.1542, 0.0998, 0]], "relaxed_in": "r²SCAN", "starting_structure": "a guess, made by putting other elements into another crystal's structure, and relaxing or resizing it with learned potentials"}, "values": {"unscreened_plasma_energy_of_free_electrons_eV": 2.43, "least_unscreened_plasma_energy_over_polarisations_eV": 1.99, "polarisation_of_plasmon_and_onset": "along c", "lowest_plasmon_eV": 14.23, "interband_onset_eV": null, "reflectance_percent": {"450 nm": 48, "550 nm": 46, "633 nm": 47, "650 nm": 48}, "permittivity_at_633_nm": {"ε1": 0.88, "ε2": 14}, "interband_ε2": {"0.5 eV": 72, "0.75 eV": 56, "1 eV": 35, "1.25 eV": 28, "1.5 eV": 21, "2 eV": 14, "3 eV": 12, "5 eV": 9.2}, "colour_CIELAB": {"L*": 74, "a*": 1, "b*": -1, "C*": 1}, "sunlight_absorbed_by_an_opaque_piece_percent": 45, "daylight_through_a_10_nm_film_percent": 30, "width_of_hyperbolic_range_eV": 0.0, "absorption_of_a_small_sphere_in_water_um2_per_um3": {"400 to 700 nm": 17, "700 to 1350 nm": 6.3}, "mean_interband_ε2_from_800_to_2500_nm": 40}, "ground_state": {"method": "r²SCAN", "program": "dft", "energy_above_hull_meV_per_atom": 13, "magnetic_order": "none"}, "notes_on_the_results": {"notes": ["The free electrons' plasma energy is 2.43 eV (2.0 along a, 2.4 along b and 2.8 along c). The plasmon is given for light polarised along c, where the crystal conducts best. That polarisation's ε₁ first rises through zero at 2.37 eV, but with an ε₂ of 14 that is too damped to count as a plasmon. The lowest zero that is sharp, or has little loss, is the plasmon at 14.23 eV.", "Up to 8 eV, the mean ε₂ of the transitions between bands has a local peak of 12 at 4.2 eV. For light polarised along c, the ε₂ of the transitions between bands is already over 1 at 0.3 eV, the lowest energy that is looked at, so no onset is given. A clear window, in which it stays under 1 just above the plasmon, is looked for only where the plasmon lies under 5 eV.", "At 633 nm, by axis, ε is 1.3 + 15i along a, 1.8 + 12i along b and −0.41 + 15i along c. Depending on the polarisation, it reflects 48% along a, 43% along b and 50% along c, a contrast of 6 points by the unrounded values.", "The absorption of a small sphere of it in water has no strong, clear peak between 0.5 and 5 eV, but rises to 56 μm² per μm³ by 5 eV. The sphere's plasmon needs ε₁ near −3.5 and a small ε₂.", "From 2.63 eV to 3.52 eV, ε₁ is negative for one polarisation and positive for another, and that is the widest of several such stretches. But to count as hyperbolic it has to be larger in size than ε₂ in both, and no such range is 0.05 eV wide. Within that stretch it comes nearest at 3.12 eV, where ε is −1.2 + 11i along a, 2.1 + 11i along b and −1.7 + 11i along c."]}, "run_times": {"this_property": ["r²SCAN single point with independent-particle optics (20 atoms, 160 k-points, 80-point k-mesh for the optics, 284 bands, k·p interpolation between the k-points): 2.0 min on 16 vCPUs (AMD EPYC)."]}}